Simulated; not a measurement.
{"material": "amorphous SiO₂/largely crystalline HfO₂ with an oxide layer of 50% Pm and 50% Zr, at 3.6×10¹⁴ cations/cm²", "family": "thinner and thicker dipole layers between amorphous silica and largely crystalline hafnia", "design": {"dopant": "Pm", "codopant": "Zr", "share": 50, "cations": 4}, "added_cations_1e14_per_cm2": {"Pm": 1.81, "Zr": 1.81}, "method": "Learned potentials made this structure. NEP89 quenched the two films, and PET-MAD relaxed them, and then, with every mass set to 25 u, melted the middle of the stack at 5000 K, held it at 3200 K for 4.5 ps, cooled it to 1400 K in 9 ps and then to 100 K, and relaxed it. r²SCAN in our DFT code at 500 eV (PAW, Γ point, dipole correction) then relaxed it for up to 12 steps, towards 0.12 eV/Å. Atoms tagged 0 stayed where the potentials put them, and those tagged 2 moved as one body. The undoped stacks' and crystalline oxides' values were calculated beforehand in our DFT code, with the same PAW files. A threshold shift is the vacuum step of a blank, which is the same stack with a layer of HfO₂, less this stack's. The learned potential is poor for open 4f shells, so it melted La in place of Pm, and only the DFT relaxation tells the two apart. There Pm is trivalent, with its 4f electrons held in the core, so their levels are left out of the gap. The blank's layer has as many cations as this one. What HSE06 adds to the blank is taken from a blank with eight. No cell was tested for whether bonds still join the silica to the hafnia.", "check_against_measurements": "At this dose the method failed its check. With La, Al and Y, mean shifts from the blank were 0.165 V off, where predicting no shift gives 0.166, though the three came out in the measured order. From the stack with no layer, which wasn't the check's zero, they were 0.05 V off. The measured values were interpolated or scaled from other doses, and the other elements and quantities are unchecked at this one. No measured shift was compared for Pm. No measured shift was compared for Zr.", "limits": "There is no silicon channel, gate metal or fixed charge, and the layer was put at the interface by hand. The potentials have no explicit long-range electrostatics. PET-MAD's energies favour large dipoles more than r²SCAN's do, so it probably exaggerates differences between layers. The slab's free faces can set its gap. The melt's height is fixed by an assumed volume for each oxide, which the added thickness mostly repeats.", "note": "This is one small glass. Its step scatters from glass to glass by 0.6 to 1.2 V, depending on the layer, so only the mean of many is a prediction. A state's shares are as our DFT code divides it among the atoms, and another division would give other shares.", "caution": "Some of these results are doubtful; see the notes after them.", "zero_of_the_shifts": "The blank only adds HfO₂ to HfO₂, which should shift nothing, yet its vacuum step lies 0.21 ± 0.05 V from that of the stack with no layer, for an unknown cause. So the zero of these shifts is unsure by about that much, and those from the blank were mostly more negative than the measured ones.", "threshold_shift_of_all_cells_V": {"mean": -0.258, "standard_error": 0.069, "cells": 127, "mean_from_the_stack_with_no_layer": -0.045}, "r2SCAN": {"vacuum_step_hafnia_less_silica_eV": -1.117, "slab_gap_eV": 4.199, "highest_filled_state_shares": {"O": 0.95, "Si": 0.01, "Hf": 0.04, "Zr": 0.0, "Pm": 0.0}, "lowest_empty_state_shares": {"O": 0.4, "Si": 0.0, "Hf": 0.52, "Zr": 0.05, "Pm": 0.02}, "threshold_shift_V": -0.071, "largest_force_left_eV_per_angstrom": 0.102, "dopants": {"Pm": {"effective_coordination_number": 5.98, "oxygen_bond_angstrom": 2.377, "share_of_its_oxygens_on_Si": 0.45, "share_of_its_oxygens_on_Hf": 0.73}, "Zr": {"effective_coordination_number": 4.93, "oxygen_bond_angstrom": 2.067, "share_of_its_oxygens_on_Si": 0.3, "share_of_its_oxygens_on_Hf": 0.7}}, "Si_O_Si_bridges": 43, "oxygens_on_one_Si": 10, "O_O_bonds": 0}, "structure_from_the_learned_potentials": {"cell_angstrom": [10.5, 10.5, 28.0], "elements": "O O O O O O Si O O O O O Si Si O O Si O O Si O O Si Si O O O Si O Si Si O O O O O Si O O O Si O O Si Si Si O Si Si Si Si Si O O Si Si O O O O O Si O O Si O O O O O O O Hf O Hf Hf O Hf Hf Hf O Hf O O O O O O O Hf Hf O Hf Hf O O O O Hf O O O Hf O O O O Hf O O O O O Hf O O O Hf Hf Hf O Hf O O O Hf Hf O O O O O O O O O O Hf Hf O O O Hf O Zr O Zr O O Pm O O O Pm O", "tags": "11011101000011110100001111110101011001101010001011111001111110011000000121112121222212212121211121221121211211122111211112222122112212222121112211111111111", "positions_angstrom": [[6.311, 3.486, 11.167], [8.389, 2.051, 16.332], [5.738, 10.232, 6.315], [5.021, 6.544, 11.446], [1.219, 6.418, 12.019], [4.61, 1.941, 10.154], [6.43, 6.566, 7.543], [9.699, 5.851, 10.892], [1.25, 0.537, 7.428], [0.655, 1.933, 5.308], [3.642, 8.702, 6.753], [6.142, 5.999, 9.065], [3.516, 2.538, 13.413], [4.771, 6.178, 9.893], [10.063, 1.31, 9.113], [7.192, 5.98, 12.931], [0.728, 7.141, 7.944], [2.244, 2.052, 9.385], [9.621, 7.134, 5.398], [8.644, 1.46, 8.282], [10.139, 5.967, 7.702], [3.02, 0.403, 5.635], [4.714, 3.417, 10.817], [10.427, 8.919, 13.332], [3.528, 4.374, 16.896], [8.789, 2.642, 11.735], [6.114, 5.606, 16.642], [0.072, 5.246, 12.159], [0.461, 9.756, 5.202], [8.214, 5.491, 14.084], [0.999, 1.764, 8.465], [4.176, 4.654, 9.893], [2.16, 6.698, 7.292], [0.84, 7.512, 9.538], [6.974, 0.855, 11.186], [4.944, 6.432, 6.829], [1.363, 0.512, 5.812], [7.777, 2.452, 9.233], [1.362, 9.531, 12.75], [7.773, 0.113, 8.056], [3.463, 0.992, 9.569], [8.379, 9.39, 5.886], [5.643, 8.043, 13.449], [7.14, 9.61, 6.943], [4.124, 10.233, 6.692], [3.674, 7.267, 7.464], [4.909, 5.665, 14.154], [10.28, 2.947, 6.292], [0.178, 7.184, 10.959], [8.409, 2.554, 14.786], [1.991, 0.324, 12.058], [7.447, 2.342, 10.823], [0.626, 3.764, 12.009], [0.056, 8.493, 7.349], [9.87, 8.713, 5.896], [5.64, 6.497, 12.943], [9.892, 8.294, 11.867], [0.537, 8.07, 14.574], [3.182, 1.013, 12.924], [9.694, 5.292, 13.504], [0.661, 1.272, 11.948], [9.252, 5.818, 6.345], [8.962, 2.128, 6.83], [2.306, 3.069, 14.336], [10.234, 2.485, 12.441], [9.746, 4.379, 5.702], [3.961, 7.389, 9.059], [6.796, 8.162, 7.606], [7.65, 5.815, 6.751], [4.055, 0.388, 8.186], [0.745, 3.134, 7.608], [2.77, 10.457, 10.642], [5.196, 6.672, 21.267], [5.42, 4.03, 18.974], [4.853, 0.495, 16.919], [6.678, 5.499, 18.51], [5.196, 2.788, 22.741], [7.002, 8.929, 18.816], [3.446, 4.084, 22.371], [8.023, 0.018, 15.966], [1.696, 2.788, 22.743], [6.947, 9.335, 22.368], [10.446, 0.305, 20.982], [6.946, 2.834, 20.786], [6.979, 0.384, 17.748], [5.199, 8.04, 22.738], [5.196, 10.48, 22.793], [3.132, 1.735, 17.051], [3.444, 2.833, 20.786], [1.881, 5.513, 17.499], [3.446, 9.334, 22.368], [1.681, 9.321, 18.17], [6.944, 4.084, 22.371], [10.498, 2.993, 18.609], [4.953, 9.391, 18.238], [0.085, 1.426, 17.301], [3.446, 0.306, 20.979], [8.185, 4.074, 18.409], [8.694, 6.67, 21.269], [10.45, 8.084, 20.782], [0.466, 6.8, 16.932], [6.067, 10.207, 15.39], [10.446, 9.332, 22.37], [7.642, 1.285, 14.17], [3.447, 5.556, 20.982], [2.004, 6.676, 19.172], [1.389, 1.467, 19.267], [1.696, 6.67, 21.266], [9.846, 9.421, 16.754], [7.68, 4.013, 14.633], [8.895, 1.645, 19.19], [8.697, 8.039, 22.74], [8.696, 10.481, 22.798], [7.013, 2.387, 18.496], [1.855, 4.032, 18.957], [4.855, 2.58, 14.304], [10.447, 2.832, 20.789], [1.545, 9.073, 16.023], [10.495, 10.426, 18.667], [1.465, 2.151, 15.896], [9.054, 9.629, 13.914], [5.197, 1.421, 21.268], [3.447, 8.083, 20.784], [1.696, 5.23, 22.794], [5.196, 5.23, 22.795], [3.668, 3.046, 18.64], [1.696, 1.42, 21.27], [8.698, 2.789, 22.743], [7.338, 8.549, 16.833], [5.062, 1.501, 19.095], [8.692, 5.23, 22.797], [6.945, 5.556, 20.981], [3.142, 7.164, 16.904], [6.95, 8.085, 20.783], [1.696, 8.038, 22.737], [6.949, 0.308, 20.98], [1.697, 10.479, 22.796], [3.31, 8.158, 18.666], [10.445, 4.084, 22.372], [8.802, 9.518, 19.189], [5.306, 6.98, 19.114], [8.196, 6.94, 18.708], [8.698, 1.421, 21.272], [10.444, 5.556, 20.983], [9.145, 7.427, 16.866], [1.238, 0.317, 15.247], [5.093, 4.107, 15.627], [0.62, 3.893, 16.811], [3.547, 9.608, 16.018], [5.218, 7.81, 15.748], [5.744, 2.544, 16.817], [8.314, 6.53, 15.3], [9.93, 2.523, 14.092], [6.847, 10.048, 12.889], [3.762, 3.474, 12.115]]}, "structure_after_r2SCAN": {"cell_angstrom": [10.5, 10.5, 28.0], "elements": "O O O O O O Si O O O O O Si Si O O Si O O Si O O Si Si O O O Si O Si Si O O O O O Si O O O Si O O Si Si Si O Si Si Si Si Si O O Si Si O O O O O Si O O Si O O O O O O O Hf O Hf Hf O Hf Hf Hf O Hf O O O O O O O Hf Hf O Hf Hf O O O O Hf O O O Hf O O O O Hf O O O O O Hf O O O Hf Hf Hf O Hf O O O Hf Hf O O O O O O O O O O Hf Hf O O O Hf O Zr O Zr O O Pm O O O Pm O", "tags": "11011101000011110100001111110101011001101010001011111001111110011000000121112121222212212121211121221121211211122111211112222122112212222121112211111111111", "positions_angstrom": [[6.378, 3.491, 11.151], [8.782, 2.064, 16.24], [5.738, 10.232, 6.315], [5.128, 6.564, 11.448], [1.433, 6.317, 11.9], [4.642, 1.995, 10.094], [6.43, 6.566, 7.543], [9.873, 5.824, 10.817], [1.25, 0.537, 7.428], [0.655, 1.933, 5.308], [3.642, 8.702, 6.753], [6.142, 5.999, 9.065], [3.641, 2.594, 13.376], [4.788, 6.203, 9.907], [10.063, 1.304, 9.104], [7.439, 5.888, 12.718], [0.728, 7.141, 7.944], [2.238, 2.016, 9.401], [9.621, 7.134, 5.398], [8.644, 1.46, 8.282], [10.139, 5.967, 7.702], [3.02, 0.403, 5.635], [4.785, 3.45, 10.787], [10.688, 8.866, 13.365], [3.977, 4.31, 16.801], [8.897, 2.604, 11.641], [6.514, 5.646, 16.577], [0.297, 5.128, 11.997], [0.461, 9.756, 5.202], [8.463, 5.449, 13.893], [0.999, 1.764, 8.465], [4.2, 4.686, 9.89], [2.16, 6.698, 7.292], [0.905, 7.561, 9.511], [7.013, 0.845, 11.217], [4.944, 6.432, 6.829], [1.363, 0.512, 5.812], [7.771, 2.444, 9.219], [1.624, 9.473, 12.808], [7.773, 0.113, 8.056], [3.503, 1.007, 9.567], [8.379, 9.39, 5.886], [6.068, 8.049, 13.37], [7.14, 9.61, 6.943], [4.124, 10.233, 6.692], [3.674, 7.267, 7.464], [5.268, 5.731, 14.144], [10.28, 2.947, 6.292], [0.345, 7.147, 10.948], [8.686, 2.55, 14.698], [2.137, 0.294, 12.05], [7.491, 2.32, 10.82], [0.79, 3.636, 11.759], [0.056, 8.493, 7.349], [9.87, 8.713, 5.896], [5.926, 6.508, 12.864], [10.125, 8.24, 11.926], [0.724, 7.995, 14.627], [3.293, 1.079, 12.864], [9.946, 5.161, 13.362], [0.731, 1.12, 11.883], [9.252, 5.818, 6.345], [8.962, 2.128, 6.83], [2.416, 3.084, 14.286], [10.364, 2.413, 12.296], [9.746, 4.379, 5.702], [3.961, 7.389, 9.059], [6.796, 8.162, 7.606], [7.65, 5.815, 6.751], [4.055, 0.388, 8.186], [0.745, 3.134, 7.608], [2.902, 10.426, 10.637], [5.663, 6.607, 21.16], [5.912, 3.955, 18.833], [5.305, 0.424, 16.816], [7.156, 5.469, 18.403], [5.662, 2.723, 22.633], [7.511, 8.858, 18.691], [3.912, 4.019, 22.263], [8.46, -0.002, 15.877], [2.163, 2.724, 22.635], [7.414, 9.27, 22.26], [10.913, 0.24, 20.874], [7.412, 2.77, 20.678], [7.426, 0.334, 17.646], [5.665, 7.976, 22.631], [5.662, 10.416, 22.685], [3.594, 1.654, 16.988], [3.91, 2.769, 20.678], [2.328, 5.442, 17.404], [3.912, 9.27, 22.26], [2.156, 9.253, 18.049], [7.41, 4.02, 22.263], [10.913, 2.957, 18.53], [5.437, 9.279, 18.075], [0.473, 1.391, 17.214], [3.912, 0.242, 20.871], [8.654, 4.034, 18.317], [9.16, 6.606, 21.161], [10.916, 8.02, 20.674], [0.882, 6.723, 16.885], [6.494, 10.12, 15.283], [10.913, 9.267, 22.262], [7.892, 1.29, 14.116], [3.914, 5.492, 20.874], [2.489, 6.606, 19.063], [1.828, 1.393, 19.158], [2.162, 6.606, 21.158], [10.269, 9.405, 16.703], [7.907, 4.002, 14.544], [9.34, 1.597, 19.092], [9.163, 7.975, 22.632], [9.162, 10.416, 22.69], [7.469, 2.344, 18.37], [2.319, 3.969, 18.872], [4.984, 2.631, 14.261], [10.913, 2.767, 20.681], [2.042, 8.974, 15.972], [10.941, 10.361, 18.569], [1.912, 2.053, 15.911], [9.346, 9.636, 13.944], [5.664, 1.356, 21.16], [3.914, 8.019, 20.676], [2.162, 5.165, 22.686], [5.662, 5.166, 22.687], [4.136, 2.995, 18.545], [2.162, 1.356, 21.162], [9.164, 2.725, 22.636], [7.81, 8.535, 16.676], [5.52, 1.433, 18.981], [9.159, 5.165, 22.689], [7.411, 5.492, 20.873], [3.595, 7.125, 16.768], [7.416, 8.02, 20.675], [2.162, 7.974, 22.63], [7.415, 0.244, 20.873], [2.163, 10.415, 22.688], [3.812, 8.062, 18.562], [10.911, 4.02, 22.265], [9.245, 9.507, 19.161], [5.741, 6.893, 19.035], [8.639, 6.938, 18.475], [9.164, 1.357, 21.164], [10.91, 5.492, 20.875], [9.612, 7.412, 16.543], [1.693, 0.227, 15.233], [5.557, 4.091, 15.548], [1.049, 3.841, 16.762], [4.016, 9.529, 15.886], [5.695, 7.79, 15.664], [6.178, 2.479, 16.676], [8.581, 6.555, 15.041], [10.143, 2.511, 13.934], [7.207, 10.026, 12.91], [3.862, 3.544, 12.098]]}, "notes_on_the_results": {"known_limit": "Where our DFT code holds a lanthanide's 4f shell in the core, it uses pslibrary's PAW files with an added f projector. That projector was set by agreement with VASP, so a repeat in VASP isn't wholly independent. "}, "run_times": ["melt and quench of 2 cells with the learned potential PET-MAD, 64 runs (155 atoms): 2,363 to 4,359 s each on 4 vCPUs (AMD EPYC, Intel Xeon).", "r²SCAN relaxation in our DFT code, 127 runs (155 atoms): 109 to 729 s each on 16 vCPUs (AMD EPYC, Intel Xeon).", "HSE06 single point in our DFT code, 4 runs (155 atoms): 402 to 594 s each on 16 vCPUs (AMD EPYC)."]}